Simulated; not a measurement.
{"formula": "ScNiGe", "space_group": "Pnma", "property": "phonon-limited electrical resistivity", "method": {"name": "Harmonic phonons and their coupling to the electrons by linear response in r²SCAN, without spin–orbit coupling, and then the Boltzmann equation, whose result our own script scales to the converged plasma energy", "program": "dft", "known_error": "In our tests it gave 0.35 to 1.6 times the measured resistivities of 37 compounds, and typically 0.85 times."}, "notes": ["The mesh of phonons stands for a supercell 12 Å wide. The electrons' smearing of 0.4 eV, with which the phonons were calculated, can hide a weak charge-density wave. For the sums over the Fermi surface, the phonons and their coupling were interpolated onto a much denser mesh.", "The resistivity that is given without an axis is the inverse of the conductivity's mean over directions, the mean free path is a mean too, and the plasma energy a root mean square.", "In our tests on 20 superconductors, λ in r²SCAN was typically 1.5 times the value inferred from experiment."], "caution": "Some of these results are doubtful; see the notes after them.", "values": {"resistivity_300K_microohm_cm": 33, "resistivity_by_axis_300K_microohm_cm": {"a": 42, "b": 21, "c": 51}, "resistivity_rise_300K_percent_per_K": 0.37, "resistivity_77K_microohm_cm": 4.9, "resistivity_of_8nm_wire_along_best_of_three_axes_300K_microohm_cm": 32, "current_weighted_mean_free_path_300K_nm": 5.8, "drude_lifetime_300K_fs": 12, "electronic_thermal_conductivity_by_wiedemann_franz_300K_W_per_m_K": 22, "plasma_energy_eV": 3.6, "plasma_energy_by_axis_eV": {"a": 3.2, "b": 4.5, "c": 2.8}, "root_mean_square_fermi_speed_1e6_m_per_s": 0.41, "states_of_both_spins_at_fermi_level_per_eV_per_atom": 0.44, "electron_phonon_coupling_lambda": 0.37, "transport_electron_phonon_coupling": 0.38, "phonon_energy_below_which_half_of_the_transport_coupling_lies_meV": 18, "phonon_energy_below_which_half_of_the_resistivity_at_77K_lies_meV": 15}, "structure": {"cell": {"a": 6.464, "b": 4.064, "c": 7.034}, "sites": [["Sc", "4c", 0.0063, 0.25, 0.2078], ["Ni", "4c", 0.3126, 0.25, 0.9207], ["Ge", "4c", 0.2044, 0.25, 0.5927]], "relaxed_in": "r²SCAN", "starting_structure": "a calculated one from the Materials Project"}, "ground_state": {"method": "r²SCAN", "program": "dft", "energy_above_hull_meV_per_atom": 0, "magnetic_order": "none"}, "notes_on_the_results": {"notes": ["In μΩ cm, the resistivity is 1207 times the transport coupling, λ_tr, over the square of the plasma energy in eV, times 0.95 for how fully 300 K excites the phonons, and times 0.97 for the rest: the current favours the states that scatter least, and the bands change within kT of the Fermi level. The rise with temperature and the value at 77 K are by Ziman's formula, which at 77 K lay 10 to 80% above the full Boltzmann equation in our tests.", "The wire is a square one along b, the best of three directions at right angles, whose walls scatter every electron diffusely. Wires in other directions may differ: in our two tests on cubic metals, they gave up to 7% more in NiAl, and about twice as much in ReO₃.", "The mean free path isn't scaled to the converged plasma energy, and its convergence with the mesh for the Fermi surface wasn't checked. With an eighth of the points on the mesh for the Fermi surface, the resistivity comes out within 1%, and the wire's differs by under 1%. The full mesh's density of states is within 3% of the converged one. The phonons' own mesh wasn't refined. At q = (0, 0, 0.5), q = (0, 0.5, 0), q = (0, 0.5, 0.5), q = (0.5, 0, 0.5), q = (0.5, 0.5, 0) and q = (0.5, 0.5, 0.5) in the reciprocal axes of the cell that is given, where a distortion would double the primitive cell, the phonons are merely interpolated, so an instability there could be missed.", "The remaining notes are on the crystal's structure and ground state.", "Learned potentials relaxed some other structures of this formula and put them higher, and DFT didn't calculate them, so one may still be lower."]}, "run_times": {"this_property": ["r²SCAN single point, 2 runs (12 atoms): 8 s (54 k-points) and 53 s (504 k-points) on 4 vCPUs (Intel Xeon).", "r²SCAN relaxation (12 atoms, 224 k-points, 2 steps): 26 s on 4 vCPUs (Intel Xeon 6975P-C).", "r²SCAN DFPT electron–phonon coupling with its ground state, Boltzmann resistivity and Eliashberg equations (12 atoms, 324 k-points, 12-point q-mesh, 6,144-point fine k- and q-mesh): 19 min on 60 vCPUs (AMD EPYC).", "Together these used 19 vCPU-hours."]}}